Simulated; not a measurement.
{"formula": "CaYAuSe3", "space_group": "P2_1/m", "property": "Mössbauer parameters", "of": {"nucleus": "197Au"}, "method": {"name": "r²SCAN", "program": "dft", "known_error": "Those of linear gold(I) were 11 to 38% too small, and those of square-planar gold(III) up to 1.9 mm/s off, most of all where the measured one is near zero."}, "notes": ["Spin–orbit coupling is left out, which can move the gradients at and beside Au. In our tests it moved some heavy elements' by next to nothing, and Bi's in Bi₂Se₃ by over half."], "caution": "The crystal's structure or ground state is in some doubt; see the notes after the results.", "structure": {"cell": {"a": 7.843, "b": 4.037, "c": 9.672, "beta": 104.92}, "sites": [["Ca", "2e", 0.2387, 0.25, 0.2826], ["Y", "2e", 0.6873, 0.25, 0.1706], ["Au", "2e", 0.1204, 0.25, 0.5777], ["Se", "2e", 0.0547, 0.25, 0.8313], ["Se", "2e", 0.5824, 0.25, 0.8619], ["Se", "2e", 0.6848, 0.25, 0.471]], "relaxed_in": "r²SCAN", "starting_structure": "a calculated one from the Open Quantum Materials Database"}, "values": {"sites": {"Au": {"isomer_shift_mm_per_s": null, "quadrupole_splitting_mm_per_s": 2.34, "Vzz_1e21_V_per_m2": 21.9, "asymmetry": 0.19, "Vzz_axis": "at 74° to its shortest bond (to Se)"}}}, "ground_state": {"method": "r²SCAN", "program": "dft", "energy_above_hull_meV_per_atom": 67, "magnetic_order": "none"}, "notes_on_the_results": {"notes": ["The parameters are for atoms at rest. Velocities are for the γ ray of 77.3 keV. The splitting has the sign of eQVzz, for the ground level's tabulated quadrupole moment Q of +547 mb (Stone, IAEA, INDC(NDS)-0833, 2021).", "At Au the isomer shift comes out as −0.62 mm/s.", "By Löwdin's projections in the DFT code, Au's d orbitals hold 9.72 electrons, and dxy + dx²−y² − (dxz + dyz)/2 − dz² is −0.02, with z along the axis of Vzz. These counts move charge from anions to cations, so they compare only between sites with like neighbours, and to about 0.03 electron. A positive imbalance makes Vzz more positive, but uneven p orbitals, which aren't counted, often outweigh it.", "The isomer shift is against a source in Pt, from the density at the nucleus by a straight line that is fitted to the measured shifts of 12 sites. It misses those by nearly a fifth of their range, so the shift isn't given as a value.", "The remaining notes are on the crystal's structure and ground state.", "The ground state's bands, in r²SCAN, touch or overlap only slightly, and that functional can close a real gap."]}, "run_times": {"this_property": ["r²SCAN single point with electric field gradients (12 atoms, 660 k-points): 84 s on 16 vCPUs (Intel Xeon).", "r²SCAN single point with electric field gradients on a coarser k-mesh as a check (12 atoms, 300 k-points): 1.9 min on 4 vCPUs (Intel Xeon).", "r²SCAN single point (12 atoms, 300 k-points): 22 s on 16 vCPUs (AMD EPYC).", "Together these used 36 vCPU-minutes."]}}